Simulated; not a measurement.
{"property": "formation energy and charge levels of a defect in a 2D semiconductor or insulator", "host": "monolayer WSe₂ (2H)", "formula": "WSe2", "defect": "Zr on a site of Se", "symbol": "Zr_Se", "series": ["Atoms on a site of Se, in monolayer WSe₂, with what is put in changing", "Monolayers with Zr on the site of an anion, with the host changing"], "method": "Plane-wave PAW DFT in our DFT code, on a free-standing monolayer that repeats only in its plane, with no symmetry and no vibrations. r²SCAN+rVV10 made 80 rough relaxations in a cell of 48 sites at one k-point, from different sites, remade bonds, random moves and net spins, and from the lowest neutral shapes among 120 relaxations in the learned potential PET-MAD and in another. r²SCAN+rVV10 relaxed the lowest few at each charge in the main cell of 108 sites at Γ, and HSE06, which has no dispersion here, relaxed the lowest few of those, and each charge's shape at the next. r²SCAN+rVV10 also tried HSE06's lowest. rev-vdW-DF2 relaxed only r²SCAN+rVV10's lowest, or failing that HSE06's. Each of these three functionals has its own lattice, which is held. Forces were brought under 0.025 eV/Å. The charges from −2 to +2 were tried. The screened hybrid is a single point on HSE06's structure. It is r²SCAN with a share of exact exchange that follows the sheet's calculated screening, from 6% at short range to 100% at long range. Spin–orbit coupling is only in the values that name it, which are single points with any moment along the normal. Each listed charge's lowest state in the main cell was tested by our DFT code's search for lower electronic states. A charged cell is corrected to a lone defect by our own form of the dielectric-slab correction (after Komsa and others, Phys. Rev. X 4, 031044), with r²SCAN+rVV10's static polarisabilities and the far atoms' potentials.", "lab_check_and_known_error": "This kind missed its lab check for levels, sites and ionisation energies, and passed it for the type of doping. The levels were measured by tunnelling in Mo and W dichalcogenides on substrates, while these sheets are free, and are themselves uncertain by 0.1 to 0.35 eV. With spin–orbit shifts added, HSE06's one-electron levels missed 21 measured depths by 0.30 eV on average (14% of the gap, against a mark of 10%), mostly by being shallower, and ordered 87% of clearly different pairs rightly. Its charge transition levels missed 12 by 0.29 eV (15%), the screened hybrid's by 0.27 (14%), and both ordered only 55% rightly. HSE06 had the measured type of doping in 24 of 26 cases, and the site, shape or spin in 10 of 14, some of them measured on thicker crystals, and two hosts' ionisation energies missed by 3% on average. Before doubtful measurements were set aside those were 25 of 29, 10 of 15 and, for three hosts, 6%. No formation energy was checked against a measurement. In r²SCAN+rVV10, and mostly in Mo and W dichalcogenides, a cell about twice as large moved formation energies and levels by 0.02 eV on average (under 1% of the mean energy or gap), though a shallow carrier's can move by 0.2. In that functional VASP repeated 49 formation energies to 0.02 eV on average (0.7% of their mean size), and 99 levels to under 0.01 eV (0.3% of the gap). In 59 cases from across this kind, a search with three times the starts found an HSE06 state that was over 0.1 eV lower (4% of a typical gap) at 10 of 195 charges, by up to 0.85 eV, though at none in a Mo or W dichalcogenide.", "definitions": "A defect counts as named while its guests stay near their sites and no other atom leaves its own by most of a bond. Other defects of the same atoms, such as swaps, weren't searched in full. Charge transition levels are thermodynamic, between the lowest shapes and spins found at each charge, and include the weakly screened energy of charging a sheet in vacuum. Of the band gaps, only the screened hybrid's and G₀W₀'s have that energy too, so a level just beyond another method's edge (a negative depth) can be inside a free sheet's gap. The screened hybrid's depths can be a few tenths of an eV too large, as its gap is mostly wider than G₀W₀'s and lacks spin–orbit coupling. A substrate or a dielectric would narrow the gap, and make donors and acceptors shallower. A carrier spreads over the cell if its mean weight on the outer half of the atoms is over 60% of that on all. A charge that is only such a carrier isn't counted, and a method that doesn't hold a charge has no value for its levels. A defect that is positive at mid-gap acts as a donor, and one that is negative as an acceptor, while a neutral one may still be a deep trap. There two charges are given where a level lies within 0.1 eV, and a neutral defect's spread carrier counts as given up. The screening length is 2π times the in-plane polarisability. One-electron levels are Kohn–Sham eigenvalues above that method's valence band, aligned by the far atoms with no charge correction. They're among the ten bands on either side of the last filled one, less those that spread over the cell. Without spin or spin–orbit coupling each holds two electrons. HSE06's solid reservoirs have r²SCAN+rVV10's cells, which are scaled to its own minimum unless they hold layers, chains or molecules. In a limit that is rich in one of the host's elements, the monolayer sets the other's, and no further compound is considered. A method in which the monolayer is unstable against its elements has no such limits. Heights count from the bent sheet, and nearest atoms are in Å from the defect's middle, with z along the normal. Moments are Hirshfeld's. A small v is a vacancy.", "notes": ["In r²SCAN+rVV10 the level to the charge +2 lies well inside the valence band, and isn't listed.", "In HSE06 the level to the charge -2 lies well inside the conduction band, and isn't listed.", "In HSE06 the charge +1 is stable over less than 0.15 eV, which is within the method's error.", "In the screened hybrid the charge -1 is stable over less than 0.15 eV, which is within the method's error."], "host_values": {"lattice_constants_Å": {"HSE06": [3.287], "r²SCAN+rVV10": [3.299], "rev-vdW-DF2": [3.304]}, "bonds_in_HSE06_Å": {"W–Se": [2.52]}, "band_gap_eV": {"HSE06": 2.08, "screened hybrid": 2.58, "r²SCAN+rVV10": 1.7, "rev-vdW-DF2": 1.6, "r²SCAN+rVV10 with spin–orbit coupling": 1.41, "G₀W₀ from r²SCAN, on HSE06's structure": 2.35}, "valence_band_from_the_vacuum_eV": {"HSE06": -5.47, "screened hybrid": -5.77, "r²SCAN+rVV10": -5.34, "rev-vdW-DF2": -5.31, "r²SCAN+rVV10 with spin–orbit coupling": -5.09}, "static_screening_length_in_r²SCAN+rVV10_Å": 44.1, "formation_energy_eV_per_formula_unit": {"HSE06": -1.94, "r²SCAN+rVV10": -1.62, "rev-vdW-DF2": -1.48}}, "formation_energy_when_neutral_eV": {"from hcp Zr and solid Se (P3_121)": {"HSE06": 2.52, "r²SCAN+rVV10": 2.52, "rev-vdW-DF2": 2.48}, "on the two limits": "They are lower bounds, since a guest's own compounds with the host's elements may form first, which can raise them by several eV.", "W-rich, with Zr from hcp Zr": {"HSE06": 1.55, "r²SCAN+rVV10": 1.71, "rev-vdW-DF2": 1.74}, "Se-rich, with Zr from hcp Zr": {"HSE06": 2.52, "r²SCAN+rVV10": 2.52, "rev-vdW-DF2": 2.48}}, "charge_with_the_Fermi_level_at_mid_gap": {"HSE06": "0", "screened hybrid": "0", "r²SCAN+rVV10": "0", "rev-vdW-DF2": "0"}, "charges_stable_within_the_gap": {"HSE06": [1, 0], "screened hybrid": [1, 0, -1]}, "charge_transition_levels": [{"transition": "(+1/0)", "from_the_vacuum_eV": {"HSE06": -5.34, "screened hybrid": -5.35, "r²SCAN+rVV10": -5.34, "rev-vdW-DF2": -5.37, "r²SCAN+rVV10 with spin–orbit coupling": -5.29}, "above_the_valence_band_eV": {"HSE06": 0.13, "screened hybrid": 0.42, "r²SCAN+rVV10": 0.0, "rev-vdW-DF2": -0.06, "r²SCAN+rVV10 with spin–orbit coupling": -0.2}, "below_the_conduction_band_eV": {"HSE06": 1.95, "screened hybrid": 2.16, "r²SCAN+rVV10": 1.7, "rev-vdW-DF2": 1.66, "r²SCAN+rVV10 with spin–orbit coupling": 1.61}}, {"transition": "(0/-1)", "from_the_vacuum_eV": {"HSE06": -3.14, "screened hybrid": -3.2}, "above_the_valence_band_eV": {"HSE06": 2.33, "screened hybrid": 2.57}, "below_the_conduction_band_eV": {"HSE06": -0.26, "screened hybrid": 0.01}}], "agreement_of_the_methods": "HSE06, r²SCAN+rVV10 and rev-vdW-DF2 agree on the sign of the formation energy from the elements, and span 0.04 eV, or 2% of the largest. HSE06, screened hybrid, r²SCAN+rVV10 and rev-vdW-DF2 agree on its charge at mid-gap. From the vacuum, the 4 functionals' (+1/0) levels span 0.03 eV, or 1% of HSE06's gap. From the vacuum, the 2 functionals' (0/-1) levels span 0.06 eV, or 3% of HSE06's gap.", "states": [{"charge": 1, "method": "HSE06", "net_spin_μB": 1, "structure": "One Zr lies 0.32 Å outwards and 0.42 Å sideways from a site of Se, with 4 W at 2.69 (×2), 2.97 and 3.89 Å and 4 Se at 2.84 (×2), 3.22 and 3.24 Å.", "largest_moments_μB": ["W 0.35", "Zr 0.31"], "Bader_charges_e": ["Zr +1.34"], "one_electron_levels_in_the_gap_eV": {"HSE06": ["1.92: up, empty, 43% on W, 34% on Se, 23% on Zr", "1.96: up, empty, 53% on W, 24% on Se, 23% on Zr", "0.80: down, empty, 51% on W, 26% on Se, 23% on Zr", "1.96: down, empty, 44% on W, 36% on Se, 20% on Zr"], "r²SCAN+rVV10 with spin–orbit coupling": ["0.26: empty", "1.28: empty", "1.32 (×2): empty"]}, "charge_correction_eV": 0.81, "nearest_atoms": ["Zr 0.00 0.00 1.88", "W -1.90 1.09 -0.14", "W -0.39 -1.66 -0.21", "W 1.24 1.16 -0.21", "Se 2.82 0.20 1.61", "Se 1.23 -2.55 1.61", "Se -1.93 2.95 1.59", "Se -3.53 0.18 1.59", "Se 1.22 2.97 1.58", "Se -1.97 -2.55 1.58", "Se -0.36 0.20 -1.91", "W 2.91 -1.69 -0.07"]}, {"charge": 0, "method": "HSE06", "net_spin_μB": 0, "structure": "One Zr lies 0.27 Å outwards from a site of Se, with 3 W at 2.73 Å and 6 Se at 3.17 (×5) and 3.19 Å.", "Bader_charges_e": ["Zr +1.27"], "one_electron_levels_in_the_gap_eV": {"HSE06": ["0.18 (×2): filled, 62% on W, 26% on Se, 12% on Zr"], "r²SCAN+rVV10 with spin–orbit coupling": ["0.13 (×2): filled"]}, "nearest_atoms": ["Zr 0.00 0.00 1.81", "W -1.60 0.92 -0.20", "W -0.01 -1.84 -0.20", "W 1.59 0.92 -0.20", "Se -1.58 2.75 1.57", "Se 1.59 -2.74 1.57", "Se 3.16 -0.01 1.57", "Se 1.56 2.75 1.57", "Se -3.18 -0.01 1.57", "Se -1.60 -2.74 1.57", "Se -0.01 0.00 -1.92"]}, {"charge": -1, "method": "HSE06", "net_spin_μB": 1, "structure": "One Zr lies 0.26 Å outwards from a site of Se, with 3 W at 2.71 Å and 6 Se at 3.15 (×2) and 3.18 (×4) Å.", "largest_moments_μB": ["W 0.49", "Zr 0.13"], "Bader_charges_e": ["Zr +1.23"], "one_electron_levels_in_the_gap_eV": {"HSE06": ["0.22: up, filled, 61% on W, 25% on Se, 14% on Zr", "0.33: up, filled, 57% on W, 27% on Se, 16% on Zr", "1.59: up, filled, 56% on W, 33% on Se, 11% on Zr", "0.25: down, filled, 60% on W, 25% on Se, 15% on Zr", "0.43: down, filled, 59% on W, 27% on Se, 15% on Zr"]}, "charge_correction_eV": 0.69, "nearest_atoms": ["Zr 0.00 0.00 1.80", "W 0.02 -1.82 -0.20", "W -1.57 0.93 -0.20", "W 1.57 0.91 -0.21", "Se -3.17 -0.06 1.54", "Se -1.64 -2.72 1.54", "Se 3.14 -0.04 1.57", "Se 1.54 2.74 1.57", "Se -1.61 2.74 1.57", "Se 1.56 -2.76 1.58", "Se 0.00 0.00 -1.94"]}], "run_times": ["r²SCAN+rVV10 single point in our DFT code (48 atoms): 18 s on 4 vCPUs (AMD EPYC).", "r²SCAN+rVV10 rough relaxations of the search, up to eight in turn, in our DFT code, 19 runs (48 atoms): 94 to 4,765 s each on 4 vCPUs (AMD EPYC 9755).", "relaxations with a learned potential, and not DFT (48 atoms): 3 s on one shared H100.", "relaxations with the learned potential PET-MAD, and not DFT (48 atoms): 88 s on 16 vCPUs (AMD EPYC).", "r²SCAN+rVV10 single point in our DFT code, 4 runs (108 atoms): 36 to 156 s each on 16 vCPUs (AMD EPYC, AMD EPYC 9755).", "r²SCAN+rVV10 relaxation in our DFT code, 8 runs (108 atoms): 125 to 352 s each on 16 vCPUs (AMD EPYC 9755, Intel Xeon 6975P-C, Intel Xeon Platinum 8259CL).", "HSE06 single point in our DFT code (108 atoms): 14 s on one H200.", "HSE06 relaxation in our DFT code, 10 runs (108 atoms): 13 to 32 s each on one H100.", "HSE06 search for a lower electronic state in our DFT code, 4 runs (108 atoms): 39 to 75 s each on one H100.", "r²SCAN+rVV10 search for a lower electronic state in our DFT code, 2 runs (108 atoms): 380 to 628 s each on 16 vCPUs (AMD EPYC 9755).", "screened hybrid single point in our DFT code (108 atoms): 24 s on one H100.", "screened hybrid single point with a search for a lower electronic state in our DFT code, 4 runs (108 atoms): 43 to 114 s each on one H100.", "rev-vdW-DF2 single point in our DFT code (108 atoms): 27 s on 16 vCPUs (AMD EPYC).", "rev-vdW-DF2 relaxation with a search for a lower electronic state in our DFT code, 4 runs (108 atoms): 108 to 350 s each on 16 vCPUs (AMD EPYC 9755, Intel Xeon 6975P-C).", "r²SCAN+rVV10 spin–orbit single point in our DFT code (108 atoms): 14 s on one H100.", "r²SCAN+rVV10 spin–orbit single point with a search for a lower electronic state in our DFT code, 2 runs (108 atoms): 24 to 43 s each on one H100."]}